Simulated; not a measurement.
{"formula": "Na3SiSe4", "space_group": "P2_1/c", "property": "point defect", "of": {"defect": "P on Se's site", "site": ["Se", "4e", 0.4791, 0.1512, 0.2202]}, "method": {"name": "HSE06 supercell at one k-point, with the atoms held where r²SCAN+rVV10 left them after a search in PBEsol, and corrected for its size", "program": "VASP 6.6.1, with our DFT code for the band gap and the permittivities, and pydefect 0.10.1 for the correction"}, "notes": ["Charges from +1 to −1 were calculated, in a supercell of 128 atoms whose images lie 14.4 Å apart. There, at one mean-value k-point, away from Γ, VASP relaxed twelve defect structures with PBEsol, and then, with r²SCAN+rVV10, the best at each charge that the defect held. A relaxation stops, often at its first step in the second functional, once it is predicted to gain under 4 meV more in the first or 8 meV in the second, and that gain is counted. One that runs out of steps may have up to 50 meV left. The size correction (after Kumagai and Oba) uses a static permittivity of 8.1 to 8.5 by axis. Of three sites it is on the one that is lowest at a charge of −1, by 1.11 and 1.24 eV in PBEsol. Its other charges were started only there, and on another site its levels may differ. Of the eight sites that Se has, only three were calculated.", "Only the nearest neighbours are listed, so longer bonds may be left out.", "The remaining notes are on the crystal's structure and ground state.", "The gap in r²SCAN+rVV10 is typically 20 to 30% too narrow, by our tests."], "caution": "Some of these results are doubtful; see the notes after them.", "values": {"host_band_gap_eV": 2.73, "stable_charges": [1, 0, -1], "transition_levels": [{"charges": "+1/0", "above_valence_band_eV": 0.58, "below_conduction_band_eV": 2.15}, {"charges": "0/-1", "above_valence_band_eV": 1.53, "below_conduction_band_eV": 1.21}]}, "structure": {"cell": {"a": 7.256, "b": 16.859, "c": 13.624, "beta": 98.96}, "sites": [["Na", "4e", 0.0137, 0.202, 0.2848], ["Na", "4e", 0.0537, 0.5505, 0.7185], ["Na", "4e", 0.2468, 0.0659, 0.5004], ["Na", "4e", 0.2972, 0.6703, 0.9913], ["Na", "4e", 0.4278, 0.6118, 0.4788], ["Na", "4e", 0.4272, 0.1727, 0.7675], ["Si", "4e", 0.1128, 0.2243, 0.0277], ["Si", "4e", 0.3923, 0.5265, 0.231], ["Se", "4e", 0.058, 0.1812, 0.6365], ["Se", "4e", 0.1403, 0.6808, 0.5753], ["Se", "4e", 0.139, 0.5662, 0.1266], ["Se", "4e", 0.1975, 0.1077, 0.1177], ["Se", "4e", 0.3233, 0.0323, 0.8674], ["Se", "4e", 0.3362, 0.2341, 0.4431], ["Se", "4e", 0.4072, 0.5431, 0.8469], ["Se", "4e", 0.4791, 0.1512, 0.2202]], "relaxed_in": "r²SCAN+rVV10", "starting_structure": "a calculated one from the Materials Project"}, "ground_state": {"method": "r²SCAN+rVV10", "program": "our DFT code", "energy_above_hull_meV_per_atom": 1, "magnetic_order": "none"}, "notes_on_the_results": {"notes": ["VASP then ran HSE06 on three of the defect's structures and on the perfect cell, with the atoms held. Those are the states that were stable in r²SCAN or might become so, and the hybrid hasn't tested any other charge. The valence-band top is the perfect cell's highest level, moved by r²SCAN's step from its k-point to the true top, and the gap of 2.7 eV is HSE06's by our DFT code.", "As the Fermi level rises through the gap, the defect's charge goes from +1 to 0, then −1. (+1/0) lies 0.58 eV above the valence-band top and 2.15 eV below the conduction-band bottom. (0/−1) lies 1.53 eV above the valence-band top and 1.21 eV below the conduction-band bottom.", "Counting from the valence-band top, the study from r²SCAN+rVV10's energies, in the same gap, has (+1/0) at 0.48 eV; (0/−1) at 1.52 eV.", "At a charge of −1, it has 1 Si at 2.21 Å and 1 Se at 2.34 Å, where Se had 1 Si at 2.35 Å and 1 Se at 2.40 Å. At a charge of 0, with one unpaired electron and 63% of the atoms' spin on one P, it has 1 Se at 2.24 Å and 1 Si at 2.27 Å, where Se had 1 Si at 2.35 Å and 1 Se at 2.40 Å. At a charge of +1, it has 2 Se at 2.27 to 2.44 Å and 1 Si at 2.35 Å, where Se had 1 Si at 2.35 Å and 1 Se at 2.40 Å, and lies 0.6 Å off the site, and 2 Se atoms have moved 0.7 to 0.9 Å towards the defect's site.", "HSE06 often makes so wide a gap too narrow, by a few tenths of an eV or, in the widest, by over 2 eV, so levels may lie further from one edge or both than is given, and one just inside the true gap may be missed."], "on_the_method": {"known_error": "Only two deep acceptors' levels were checked, which were 0.06 and 0.13 eV deeper than measured."}}, "run_times": {"this_property": ["Our DFT code, r²SCAN single point, 2 runs (64 atoms): 12 s (8 k-points) and 80 s (36 k-points) on 16 vCPUs.", "Our DFT code, r²SCAN single point with band energies, 3 runs (64 atoms): from 56 s (16 k-points, bands at 4 k-points) to 1.8 min (8 k-points, bands at 34 k-points) on 16 vCPUs (Intel Xeon), summing to 4.2 min.", "Our DFT code, HSE06 single point with band energies (64 atoms, 3 k-points, bands at 2 k-points): 11 min on 32 vCPUs (Intel Xeon).", "Our DFT code, r²SCAN DFPT Γ-point phonons, permittivity and Born charges with their ground state (64 atoms, 12 k-points, further k-points of its own for the field's response): 11 min on 16 vCPUs (AMD EPYC).", "pydefect, finite-size charge corrections, 13 runs: 2 to 3 s each on 4 vCPUs, summing to 32 s.", "Its runs, timed or not, include those on the perfect crystal, and the semilocal search for the defect's structures."]}}